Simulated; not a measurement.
{"formula": "SrCuInS3", "space_group": "P2_1/m", "property": "point defect", "of": {"defect": "N on S's site", "site": ["S", "2e", 0.56, 0.25, 0.8422]}, "method": {"name": "DD-RSH-CAM supercell at one k-point, with the atoms held where r²SCAN left them after a search in PBEsol, and corrected for its size", "program": "VASP 6.6.1, with our DFT code for the band gap and the permittivities, and pydefect 0.10.1 for the correction", "known_error": "Four deep acceptors' levels were 0.4 to 1.2 eV deeper than measured."}, "notes": ["Charges from +1 to −1 were calculated, in a supercell of 48 atoms whose images lie 10.2 Å apart. There, at one mean-value k-point, away from Γ, VASP relaxed twelve defect structures with PBEsol, and then, with r²SCAN, the best at each charge that the defect held. A relaxation stops, often at its first step in the second functional, once it is predicted to gain under 4 meV more in the first or 8 meV in the second, and that gain is counted. One that runs out of steps may have up to 50 meV left. The size correction (after Kumagai and Oba) uses a static permittivity of 12 to 21 by axis. Of three sites it is on the one that is lowest at a charge of −1, by 0.35 and 0.82 eV in PBEsol. Its other charges were started only there, and on another site its levels may differ.", "The remaining notes are on the crystal's structure and ground state.", "r²SCAN puts Cu's and Ag's filled d levels too high, so such a compound's gap is typically 0.6 to 1.1 eV too narrow, and can close."], "caution": "Some of these results are doubtful; see the notes after them.", "values": {"host_band_gap_eV": 2.33, "stable_charges": [1, 0, -1], "transition_levels": [{"charges": "+1/0", "above_valence_band_eV": 0.26, "below_conduction_band_eV": 2.07}, {"charges": "0/-1", "above_valence_band_eV": 0.52, "below_conduction_band_eV": 1.81}]}, "structure": {"cell": {"a": 8.117, "b": 3.914, "c": 8.478, "beta": 104.28}, "sites": [["Sr", "2e", 0.1881, 0.25, 0.2435], ["Cu", "2e", 0.0696, 0.25, 0.5795], ["In", "2e", 0.667, 0.25, 0.1561], ["S", "2e", 0.1117, 0.25, 0.8631], ["S", "2e", 0.56, 0.25, 0.8422], ["S", "2e", 0.7754, 0.25, 0.4702]], "relaxed_in": "r²SCAN", "starting_structure": "a calculated one from the Open Quantum Materials Database"}, "ground_state": {"method": "r²SCAN", "program": "our DFT code", "energy_above_hull_meV_per_atom": 48, "magnetic_order": "none"}, "notes_on_the_results": {"notes": ["VASP then ran DD-RSH-CAM on three of the defect's structures and on the perfect cell, with the atoms held. Those are the states that were stable in r²SCAN or might become so, and the hybrid hasn't tested any other charge. The valence-band top is the perfect cell's highest level, moved by r²SCAN's step from its k-point to the true top, and the gap of 2.3 eV is DD-RSH-CAM's by our DFT code. DD-RSH-CAM's share of exact exchange falls from 100% at short range to 16% at long range, which is the inverse of the crystal's electronic permittivity, and is half way between at 0.4 Å. In our tests DD-RSH-CAM gives Cu₂O its measured gap, but makes those of CuCl, CuBr and CuI 0.5 to 0.8 eV too wide.", "As the Fermi level rises through the gap, the defect's charge goes from +1 to 0, then −1. (+1/0) lies 0.26 eV above the valence-band top and 2.07 eV below the conduction-band bottom. (0/−1) lies 0.52 eV above the valence-band top and 1.81 eV below the conduction-band bottom.", "Counting from the valence-band top, the study from r²SCAN's energies, in HSE06's gap of 1.7 eV, has (0/−1) not settled.", "At a charge of −1, it has 3 In at 2.23 Å and 2 Sr at 2.91 to 2.95 Å, where S had 3 In at 2.59 to 2.69 Å and 2 Sr at 3.05 Å. At a charge of 0, with one unpaired electron and 80% of the atoms' spin on one Cu, it has 3 In at 2.23 to 2.26 Å and 2 Sr at 2.87 to 2.90 Å, where S had 3 In at 2.59 to 2.69 Å and 2 Sr at 3.05 Å. At a charge of +1, it has 1 S at 1.73 Å and 2 In at 2.15 Å, where S had 3 In at 2.59 to 2.69 Å and 2 Sr at 3.05 Å (of which 2 Sr are now 4.65 to 5.62 Å away and 1 In is now 3.85 Å away), and lies 2.7 Å off the site.", "At a charge of 0 the structure wasn't relaxed in the hybrid, and may spread the hole too far in so polar a crystal, so its level may be deeper.", "At a charge of +1 it has moved so far that it is really an interstitial beside a vacancy. Only the nearest neighbours are listed, so longer bonds may be left out."]}, "run_times": {"this_property": ["Our DFT code, r²SCAN DFPT permittivity and Born charges with their ground state (12 atoms, 80 k-points, further k-points of its own for the field's response): 97 s on 16 vCPUs (Intel Xeon).", "Our DFT code, RPA@r²SCAN dielectric matrix at one q-point with its ground state (12 atoms, 2 k-points, 1,089 empty bands, 150 eV screening cutoff): 13 s on 16 vCPUs (AMD EPYC).", "Our DFT code, DD-RSH-CAM single point (12 atoms, 70 k-points): 91 s on 16 vCPUs (AMD EPYC).", "Our DFT code, DD-RSH-CAM's screened stand-in single point with band energies (12 atoms, 70 k-points, bands at 1 k-point): 80 s on 16 vCPUs (AMD EPYC).", "Our DFT code, r²SCAN single point (12 atoms, 36 k-points): 11 s on 4 vCPUs (Intel Xeon).", "Our DFT code, HSE06 single point with band energies (12 atoms, 70 k-points, bands at 1 k-point): 97 s on 16 vCPUs (AMD EPYC).", "Our DFT code, r²SCAN single point with band energies (12 atoms, 72 k-points, bands at 4 k-points): 20 s on 4 vCPUs (Intel Xeon).", "Our DFT code, r²SCAN DFPT Γ-point phonons, permittivity and Born charges with their ground state (12 atoms, 80 k-points, further k-points of its own for the field's response): 91 s on 16 vCPUs (Intel Xeon).", "pydefect, finite-size charge corrections, 17 runs: 2 to 3 s each on 4 vCPUs (Intel Xeon), summing to 38 s.", "Its runs, timed or not, include those on the perfect crystal, and the semilocal search for the defect's structures."]}}